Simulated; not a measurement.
{"formula": "Ti4Ni2C", "space_group": "Fd-3m", "property": "relaxed structure and formation energy", "method": {"name": "r²SCAN", "program": "dft", "known_error": "On alloys and other crystals with few anions or none in our tests, it missed measured formation enthalpies by 0.05 eV per atom and volumes by 1.5% on average. Its competing phases and elements may have used any of our builds. Put on one zero, their energies agreed within 0.13 meV per atom in nine of ten, but about one magnetic run in fifty ended in another state."}, "notes": ["A learned potential took the relaxation's first steps, and DFT finished it. No distortion of lower symmetry was looked for, except any that an order of spins or orbitals brings, so the crystal may be unstable against one.", "The hull is built from a list of measured and predicted phases of these elements, in the same method. Most of those were relaxed by a learned potential and then loosely by DFT, which in a few left the potential's cell as it was.", "In our tests the cohesive energies of 22 transition metals missed by 0.4 eV per atom on average, and a compound carries its elements' errors in proportion.", "The states at the Fermi level are averaged over about 0.1 eV.", "A label such as Ti1 counts that element's sites, in the structure's order.", "Our list of phases has no other structure of this formula, so none was compared."], "structure": {"origin_choice": 2, "cell": {"a": 11.352}, "sites": [["Ti", "16c", 0, 0, 0], ["Ti", "48f", 0.4403, 0.125, 0.125], ["Ni", "32e", 0.2093, 0.2093, 0.2093], ["C", "16d", 0.5, 0.5, 0.5]], "relaxed_in": "r²SCAN", "before_relaxation": {"source": "a calculated one from the Alexandria database", "space_group": "Fd-3m", "origin_choice": 2, "cell": {"a": 11.405}, "sites": [["Ti", "16c", 0, 0, 0], ["Ti", "48f", 0.4406, 0.125, 0.125], ["Ni", "32e", 0.2095, 0.2095, 0.2095], ["C", "16d", 0.5, 0.5, 0.5]]}}, "values": {"formation_energy_eV_per_atom": -0.565, "energy_above_hull_meV_per_atom": 0, "cohesive_energy_eV_per_atom": 5.66, "band_gap_eV": 0.0, "states_at_fermi_level_per_eV_per_atom": 0.87, "unenhanced_sommerfeld_coefficient_mJ_per_K2_per_mol_of_atoms": 2.05, "density_g_per_cm3": 5.83, "volume_Å3_per_atom": 13.06, "magnetic_order": "none", "dimensions_of_bonding": 3, "is_polar": false, "nearest_neighbours_Å": {"Ti–C": 2.12, "Ti–Ni": 2.46}, "neighbours": {"Ti1": "6 Ni at 2.46 Å and 6 Ti at 2.95 Å [icosahedron]", "Ti2": "2 C at 2.12 Å (143° apart), 4 Ni (2 at 2.67 and 2 at 2.95 Å) and 10 Ti (2 at 2.95, 4 at 2.97 and 4 at 3.03 Å)", "Ni": "9 Ti (3 at 2.46, 3 at 2.67 and 3 at 2.95 Å) and 3 Ni at 2.71 Å", "C": "6 Ti at 2.12 Å [CTi₆ octahedron]"}, "lowest_mixture_of_other_formulas": [{"formula": "TiNi", "space_group": "Cmcm", "share_of_atoms": 0.429, "formation_energy_eV_per_atom": -0.4, "structure_is_from": "the Materials Project"}, {"formula": "Ti3C2", "space_group": "Fddd", "share_of_atoms": 0.357, "formation_energy_eV_per_atom": -0.903, "structure_is_from": "Alexandria"}, {"formula": "Ti2Ni", "space_group": "Fd-3m", "share_of_atoms": 0.214, "formation_energy_eV_per_atom": -0.28, "structure_is_from": "the Materials Project"}], "energy_above_that_mixture_meV_per_atom": -11}, "notes_on_the_results": {"notes": ["The formation energy is relative to ω-Ti (lower in r²SCAN than its usual form), ferromagnetic fcc Ni and graphite.", "The relaxed crystal is itself among the listed phases, one from Alexandria.", "No lower state came from starting with parallel or opposed spins."]}, "run_times": {"relaxation_and_ground_state": ["The learned potential PET-OMat, first guess at the structure, which DFT may not use (28 atoms): 9 s on 4 vCPUs (AMD EPYC).", "r²SCAN single point, 20 runs: from 9 s (28 atoms, 5×5×5 k-mesh, light settings) to 2.4 min (28 atoms, 5×5×5 k-mesh, spin-polarised, light settings) on 4 vCPUs, summing to 18 min.", "r²SCAN single point (56 atoms, 64 k-points, spin-polarised, light settings): 2.0 min on 16 vCPUs (AMD EPYC).", "r²SCAN relaxation (28 atoms, 5×5×5 k-mesh, 4 steps): 62 s on 4 vCPUs (Intel Xeon Platinum 8259CL).", "r²SCAN single point with band energies (28 atoms, 5×5×5 k-mesh, bands at 29 k-points): 20 s on 4 vCPUs (Intel Xeon 6975P-C).", "Together these used 1.8 vCPU-hours."]}}